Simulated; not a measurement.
{"material": "amorphous SiO₂/largely crystalline HfO₂ with an oxide layer of 75% Sc and 25% P", "family": "dipole layers between amorphous silica and largely crystalline hafnia", "design": {"dopant": "P", "codopant": "Sc", "share": 75}, "added_cations_1e14_per_cm2": {"P": 1.81, "Sc": 5.44}, "method": "Learned potentials made this structure. NEP89 quenched the two films, and PET-MAD relaxed them, and then, with every mass set to 25 u, melted the middle of the stack at 5000 K, held it at 3200 K for 4.5 ps, cooled it to 1400 K in 9 ps and then to 100 K, and relaxed it. r²SCAN at 500 eV (PAW, Γ point, dipole correction) then relaxed it for up to 12 steps, towards 0.12 eV/Å. Atoms tagged 0 stayed where the potentials put them, and those tagged 2 moved as one body. The undoped stacks' and crystalline oxides' values were calculated beforehand in the DFT code, with the same PAW files. A threshold shift is the vacuum step of a blank, which is the same stack with a layer of HfO₂, less this stack's. In trials with P alone, no chain of bonds joined the silica to the hafnia in 3 of 16 cells. The shift of such a cell is that of two separate faces with the oxide between them, and not of a bonded gate stack.", "check_against_measurements": "This method missed its check: for six elements, differences between mean shifts were 0.32 V off, where 0.25 was allowed and predicting no change gives 0.44. That supports a large change's direction, and not its size. The other quantities are unchecked. No measured shift was compared for P. Measured with Sc alone, in other stacks: −0.05 V for a whole film of its oxide, with fixed charge taken out (Adachi et al., ECS Transactions 11(4), 157, 2007).", "limits": "There is no silicon channel, gate metal or fixed charge, and the layer was put at the interface by hand. The potentials have no explicit long-range electrostatics. PET-MAD's energies favour large dipoles more than r²SCAN's do, so it probably exaggerates differences between layers. The slab's free faces can set its gap. The melt's height is fixed by an assumed volume for each oxide, which the added thickness mostly repeats.", "note": "This is one small glass. Its step scatters from glass to glass by 0.6 to 1.2 V, depending on the layer, so only the mean of many is a prediction. A state's shares are as the DFT code divides it among the atoms, and another division would give other shares.", "zero_of_the_shifts": "The blank only adds HfO₂ to HfO₂, which should shift nothing, yet its vacuum step lies 0.26 ± 0.05 V from that of the stack with no layer, for an unknown cause. So the zero of these shifts is unsure by about that much, and those from the blank were mostly more negative than the measured ones. This layer's mean shift is negative from the blank and positive from the stack with no layer, so the calculation doesn't show which way it moves a threshold.", "threshold_shift_of_all_cells_V": {"mean": -0.219, "standard_error": 0.077, "cells": 128, "mean_from_the_stack_with_no_layer": 0.046}, "r2SCAN": {"vacuum_step_hafnia_less_silica_eV": -0.482, "slab_gap_eV": 4.301, "highest_filled_state_shares": {"Si": 0.0, "O": 0.95, "Hf": 0.05, "Sc": 0.0, "P": 0.0}, "lowest_empty_state_shares": {"Si": 0.02, "O": 0.27, "Hf": 0.14, "Sc": 0.57, "P": 0.0}, "threshold_shift_V": -1.493, "largest_force_left_eV_per_angstrom": 0.104, "dopants": {"P": {"effective_coordination_number": 3.96, "oxygen_bond_angstrom": 1.542, "share_of_its_oxygens_on_Si": 0.12, "share_of_its_oxygens_on_Hf": 0.75}, "Sc": {"effective_coordination_number": 4.62, "oxygen_bond_angstrom": 2.059, "share_of_its_oxygens_on_Si": 0.41, "share_of_its_oxygens_on_Hf": 0.59}}, "Si_O_Si_bridges": 43, "oxygens_on_one_Si": 10, "O_O_bonds": 0}, "structure_from_the_learned_potentials": {"cell_angstrom": [10.5, 10.5, 29.0], "elements": "Si Si O O O Si O Si Si O O Si O O Si O O O O O O Si O O Si Si Si Si O O O Si O O O O Si O Si O O O O O Si O O O Si O O Si O Si O O Si O O O Si O Si O O O O O Si O Si O O O O Hf O Hf O Hf O O Hf O Hf Hf O O Hf O O O Hf O Hf O Hf O O O Hf O Hf O Hf Hf O Hf O O O O O O O O O O O O Hf O O O O Hf Hf O O Hf O O O Hf Hf Hf O Hf O O Hf O O O Sc O Sc O O O O Sc O O Sc O O O O O P Sc Sc O P O", "tags": "0110110001000111101101101011110110011101111111001001001110100000110001002121111122221222211212122111112211122121112121212212121212222122211122111111111111111111111111", "positions_angstrom": [[5.265, 9.789, 6.218], [7.586, 5.736, 9.266], [1.01, 6.975, 13.544], [4.364, 3.748, 6.623], [8.676, 5.212, 10.416], [0.903, 7.493, 12.025], [2.082, 4.79, 7.274], [4.171, 7.804, 8.231], [0.012, 1.104, 6.945], [4.103, 9.955, 11.775], [4.382, 6.175, 7.951], [0.307, 8.926, 5.953], [2.952, 1.602, 7.428], [1.028, 2.615, 13.604], [8.914, 8.965, 11.243], [9.635, 4.426, 13.515], [6.691, 5.773, 12.653], [5.263, 8.869, 7.596], [0.553, 4.032, 11.299], [9.352, 2.355, 11.999], [6.665, 4.502, 8.744], [3.886, 8.417, 11.338], [1.819, 2.939, 9.135], [0.81, 10.486, 6.057], [1.08, 1.005, 13.977], [8.231, 9.89, 6.19], [1.819, 6.903, 14.99], [6.583, 7.056, 11.69], [3.558, 4.805, 12.341], [1.762, 0.356, 12.641], [0.596, 0.721, 8.443], [8.029, 1.533, 11.517], [10.496, 7.486, 17.991], [3.448, 6.298, 5.582], [4.139, 8.991, 5.292], [7.702, 8.167, 11.975], [3.018, 0.655, 11.641], [7.493, 2.234, 10.123], [2.056, 1.378, 8.761], [2.396, 7.999, 11.692], [9.167, 8.36, 9.766], [10.152, 0.566, 14.521], [6.601, 6.721, 10.105], [8.461, 0.016, 11.227], [10.321, 5.066, 10.294], [3.67, 2.059, 12.05], [1.498, 8.148, 5.162], [10.365, 4.466, 8.75], [10.466, 3.354, 12.628], [6.758, 9.815, 5.532], [2.825, 8.132, 7.373], [6.25, 3.162, 9.604], [8.307, 6.558, 8.043], [2.994, 7.885, 5.765], [4.095, 8.142, 9.778], [2.642, 0.624, 10.054], [4.425, 3.479, 12.19], [8.932, 0.849, 6.582], [10.308, 8.702, 12.014], [9.318, 9.075, 5.264], [3.603, 5.219, 6.843], [0.397, 2.699, 6.834], [4.455, 2.186, 7.23], [5.073, 0.924, 6.392], [5.47, 3.641, 10.935], [0.477, 6.47, 10.799], [5.297, 2.321, 8.628], [10.45, 8.149, 7.372], [1.056, 3.74, 7.943], [5.044, 7.542, 12.129], [9.045, 8.014, 8.201], [8.076, 9.159, 7.623], [2.026, 5.711, 23.778], [0.288, 10.238, 17.755], [9.021, 5.711, 23.774], [0.124, 0.45, 19.657], [8.746, 1.389, 18.955], [3.588, 6.285, 19.665], [6.679, 6.571, 17.663], [6.961, 5.835, 19.69], [9.014, 2.901, 23.834], [2.02, 0.46, 23.784], [0.272, 1.752, 23.412], [0.276, 0.499, 21.828], [8.519, 7.608, 17.461], [9.028, 9.59, 22.314], [9.026, 0.462, 23.786], [0.272, 3.225, 22.026], [3.773, 7.0, 23.41], [4.412, 1.153, 15.503], [5.793, 1.332, 18.913], [5.523, 8.15, 23.837], [7.281, 0.0, 19.58], [5.519, 0.46, 23.77], [1.68, 8.57, 17.897], [7.281, 0.493, 21.828], [2.024, 4.338, 22.307], [3.546, 7.631, 17.954], [5.435, 9.75, 20.217], [8.808, 5.836, 16.266], [5.311, 3.225, 18.511], [7.368, 0.743, 16.326], [9.019, 4.336, 22.308], [7.259, 5.747, 21.828], [0.115, 6.1, 19.655], [6.178, 2.01, 14.865], [0.316, 4.708, 18.132], [5.516, 4.34, 22.311], [2.026, 2.902, 23.835], [7.589, 9.179, 18.247], [2.023, 8.153, 23.836], [3.204, 0.116, 17.485], [3.513, 2.356, 19.335], [9.169, 4.485, 20.216], [7.278, 8.471, 22.025], [9.119, 9.765, 20.281], [5.519, 5.708, 23.789], [0.632, 2.345, 19.246], [3.761, 0.491, 21.823], [1.555, 8.183, 15.956], [5.524, 9.582, 22.307], [5.516, 2.901, 23.835], [2.004, 4.749, 20.166], [3.774, 8.467, 22.017], [5.402, 6.954, 19.993], [3.768, 1.751, 23.404], [2.081, 3.598, 18.485], [3.77, 3.215, 22.01], [5.605, 4.313, 20.199], [7.273, 7.0, 23.412], [0.276, 8.471, 22.015], [0.278, 5.748, 21.823], [7.266, 3.221, 22.016], [9.277, 3.278, 18.587], [0.276, 7.004, 23.406], [2.025, 9.588, 22.309], [3.778, 5.744, 21.826], [3.916, 0.423, 19.612], [7.345, 4.08, 18.328], [3.798, 4.798, 18.232], [7.269, 1.754, 23.406], [9.028, 8.15, 23.838], [1.791, 7.303, 19.705], [5.866, 9.034, 16.133], [4.944, 7.326, 16.526], [7.021, 1.98, 12.699], [10.137, 4.554, 15.604], [8.362, 9.053, 15.747], [5.304, 3.54, 13.599], [9.758, 2.735, 16.638], [2.047, 0.645, 15.271], [9.528, 0.7, 16.385], [1.33, 5.491, 15.603], [5.746, 5.943, 15.318], [6.992, 4.851, 16.354], [5.677, 3.194, 16.533], [3.453, 6.93, 14.802], [6.648, 10.446, 14.239], [7.63, 3.481, 14.905], [2.647, 2.491, 16.786], [7.036, 9.854, 15.591], [7.6, 3.999, 13.043], [4.682, 5.827, 13.651], [2.033, 10.037, 19.908], [3.119, 1.124, 16.292], [8.688, 6.864, 19.442]]}, "structure_after_r2SCAN": {"cell_angstrom": [10.5, 10.5, 29.0], "elements": "Si Si O O O Si O Si Si O O Si O O Si O O O O O O Si O O Si Si Si Si O O O Si O O O O Si O Si O O O O O Si O O O Si O O Si O Si O O Si O O O Si O Si O O O O O Si O Si O O O O Hf O Hf O Hf O O Hf O Hf Hf O O Hf O O O Hf O Hf O Hf O O O Hf O Hf O Hf Hf O Hf O O O O O O O O O O O O Hf O O O O Hf Hf O O Hf O O O Hf Hf Hf O Hf O O Hf O O O Sc O Sc O O O O Sc O O Sc O O O O O P Sc Sc O P O", "tags": "0110110001000111101101101011110110011101111111001001001110100000110001002121111122221222211212122111112211122121112121212212121212222122211122111111111111111111111111", "positions_angstrom": [[5.265, 9.789, 6.218], [7.57, 5.746, 9.258], [0.898, 6.764, 13.389], [4.364, 3.748, 6.623], [8.649, 5.21, 10.402], [0.869, 7.433, 11.942], [2.082, 4.79, 7.274], [4.171, 7.804, 8.231], [0.012, 1.104, 6.945], [4.032, 9.935, 11.797], [4.382, 6.175, 7.951], [0.307, 8.926, 5.953], [2.952, 1.602, 7.428], [0.868, 2.528, 13.564], [8.891, 8.916, 11.242], [9.467, 4.354, 13.464], [6.609, 5.715, 12.589], [5.263, 8.869, 7.596], [0.489, 4.036, 11.31], [9.258, 2.33, 11.914], [6.665, 4.502, 8.744], [3.85, 8.404, 11.332], [1.818, 2.935, 9.141], [0.81, 10.486, 6.057], [0.862, 0.89, 13.801], [8.231, 9.89, 6.19], [1.656, 6.735, 14.856], [6.549, 7.026, 11.675], [3.475, 4.776, 12.108], [1.606, 0.34, 12.454], [0.596, 0.721, 8.443], [7.973, 1.465, 11.435], [10.234, 7.284, 17.776], [3.448, 6.298, 5.582], [4.139, 8.991, 5.292], [7.693, 8.105, 11.98], [2.939, 0.609, 11.572], [7.498, 2.181, 10.028], [2.056, 1.378, 8.761], [2.371, 7.949, 11.674], [9.145, 8.33, 9.762], [9.905, 0.436, 14.24], [6.574, 6.735, 10.077], [8.426, -0.044, 11.177], [10.289, 5.056, 10.278], [3.565, 2.033, 11.925], [1.498, 8.148, 5.162], [10.365, 4.466, 8.75], [10.346, 3.323, 12.592], [6.758, 9.815, 5.532], [2.825, 8.132, 7.373], [6.273, 3.148, 9.572], [8.307, 6.558, 8.043], [2.994, 7.885, 5.765], [4.073, 8.162, 9.767], [2.668, 0.545, 9.973], [4.328, 3.44, 12.052], [8.932, 0.849, 6.582], [10.294, 8.655, 11.987], [9.318, 9.075, 5.264], [3.603, 5.219, 6.843], [0.397, 2.699, 6.834], [4.455, 2.186, 7.23], [5.073, 0.924, 6.392], [5.496, 3.592, 10.907], [0.472, 6.469, 10.673], [5.297, 2.321, 8.628], [10.45, 8.149, 7.372], [1.056, 3.74, 7.943], [5.016, 7.533, 12.098], [9.045, 8.014, 8.201], [8.076, 9.159, 7.623], [1.711, 5.493, 23.517], [-0.0, 10.033, 17.51], [8.707, 5.493, 23.514], [-0.192, 0.236, 19.406], [8.442, 1.171, 18.726], [3.317, 6.047, 19.426], [6.426, 6.388, 17.458], [6.69, 5.615, 19.45], [8.7, 2.684, 23.573], [1.706, 0.243, 23.523], [-0.042, 1.535, 23.151], [-0.038, 0.281, 21.568], [8.26, 7.421, 17.244], [8.713, 9.372, 22.054], [8.712, 0.244, 23.525], [-0.043, 3.007, 21.765], [3.459, 6.783, 23.15], [4.15, 0.968, 15.213], [5.484, 1.126, 18.675], [5.208, 7.933, 23.577], [6.967, -0.219, 19.33], [5.204, 0.242, 23.51], [1.415, 8.364, 17.726], [6.967, 0.276, 21.567], [1.71, 4.12, 22.046], [3.281, 7.429, 17.759], [5.128, 9.533, 19.957], [8.56, 5.663, 16.079], [5.002, 3.013, 18.272], [7.113, 0.562, 16.092], [8.704, 4.118, 22.048], [6.945, 5.529, 21.568], [-0.165, 5.882, 19.407], [5.958, 1.843, 14.661], [0.009, 4.49, 17.848], [5.202, 4.123, 22.05], [1.711, 2.685, 23.574], [7.292, 8.993, 17.978], [1.709, 7.935, 23.576], [2.992, -0.076, 17.241], [3.202, 2.143, 19.095], [8.871, 4.278, 19.959], [6.963, 8.253, 21.765], [8.807, 9.547, 20.022], [5.204, 5.491, 23.528], [0.331, 2.132, 19.01], [3.447, 0.274, 21.562], [1.318, 8.022, 15.772], [5.21, 9.364, 22.046], [5.201, 2.683, 23.574], [1.686, 4.521, 19.902], [3.46, 8.25, 21.757], [5.125, 6.727, 19.748], [3.454, 1.534, 23.144], [1.787, 3.376, 18.235], [3.456, 2.997, 21.749], [5.284, 4.108, 19.945], [6.958, 6.782, 23.152], [-0.038, 8.253, 21.755], [-0.037, 5.53, 21.563], [6.951, 3.003, 21.755], [8.98, 3.041, 18.358], [-0.038, 6.787, 23.146], [1.71, 9.371, 22.048], [3.463, 5.526, 21.566], [3.622, 0.22, 19.366], [7.052, 3.864, 18.11], [3.496, 4.574, 17.978], [6.954, 1.537, 23.146], [8.714, 7.933, 23.577], [1.516, 7.073, 19.494], [5.616, 8.864, 15.879], [4.715, 7.165, 16.37], [6.903, 1.866, 12.57], [9.97, 4.406, 15.554], [8.118, 8.883, 15.504], [5.152, 3.472, 13.474], [9.508, 2.507, 16.431], [1.776, 0.414, 15.086], [9.282, 0.484, 16.128], [1.185, 5.326, 15.476], [5.528, 5.784, 15.161], [6.752, 4.661, 16.168], [5.418, 2.993, 16.307], [3.28, 6.818, 14.659], [6.417, 10.268, 13.994], [7.428, 3.298, 14.761], [2.414, 2.287, 16.542], [6.789, 9.676, 15.345], [7.457, 3.896, 12.942], [4.534, 5.769, 13.494], [1.727, 9.813, 19.628], [2.885, 0.919, 16.048], [8.414, 6.664, 19.208]]}, "run_times": ["melt and quench of 2 cells with the learned potential PET-MAD, 64 runs (166 atoms): 2,189 to 5,757 s each on 4 vCPUs (AMD EPYC, Intel Xeon).", "r²SCAN relaxation, 128 runs (166 atoms): 149 to 872 s each on 16 vCPUs (AMD EPYC, Intel Xeon).", "HSE06 single point, 4 runs (166 atoms): 520 to 951 s each on 16 vCPUs (AMD EPYC, Intel Xeon)."]}